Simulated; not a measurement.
{"formula": "CsNa2BiCl6", "space_group": "R3", "property": "relaxed structure and formation energy", "method": {"name": "r²SCAN+rVV10", "program": "dft"}, "notes": ["A learned potential took the relaxation's first steps, and DFT finished it. No distortion of lower symmetry was looked for, except any that an order of spins or orbitals brings, so the crystal may be unstable against one.", "The values with spin–orbit coupling rest on a further run, with no atom moved. All the others leave it out. In our tests on four compounds of Pb, formation energies lay 0.12 eV per atom below measured enthalpies on average without the coupling, and 0.03 below with it.", "The hull is built from a list of measured and predicted phases of these elements, in the same method. Most of those were relaxed by a learned potential and then loosely by DFT, which in a few left the potential's cell as it was.", "Without spin–orbit coupling, which lowers free atoms of Tl, Pb, Bi and Po, the cohesive energy is too high.", "A label such as Na1 counts that element's sites, in the structure's order.", "The formation energy is relative to bcc Cs, bcc Na, rhombohedral Bi and Cl₂ molecules.", "Our list of phases has no other structure of this formula, so none was compared.", "Without spin–orbit coupling, the gap in r²SCAN+rVV10 of a compound of Pb, Bi or Po can be far wider than the real one, as it is in PbTe and Bi₂Te₃.", "With spin–orbit coupling a gap in r²SCAN+rVV10 is usually too narrow, so it needn't be nearer the real one than the gap without."], "structure": {"cell": {"a": 7.216, "c": 19.384}, "sites": [["Cs", "3a", 0, 0, 0], ["Na", "3a", 0, 0, 0.2176], ["Na", "3a", 0, 0, 0.7406], ["Bi", "3a", 0, 0, 0.5447], ["Cl", "9b", -0.0085, 0.3269, 0.1438], ["Cl", "9b", 0.1303, 0.7821, 0.3031]], "relaxed_in": "r²SCAN+rVV10", "before_relaxation": {"source": "a calculated one from the Alexandria database", "space_group": "R3", "cell": {"a": 7.405, "c": 20.099}, "sites": [["Cs", "3a", 0, 0, 0], ["Na", "3a", 0, 0, 0.2106], ["Na", "3a", 0, 0, 0.7327], ["Bi", "3a", 0, 0, 0.5356], ["Cl", "9b", 0.0008, 0.3357, 0.135], ["Cl", "9b", 0.1201, 0.7651, 0.2908]]}}, "values": {"formation_energy_eV_per_atom": -1.83, "energy_above_hull_meV_per_atom": 35, "cohesive_energy_eV_per_atom": 3.18, "band_gap_eV": 4.4, "gap_is_direct": false, "least_direct_gap_eV": 4.59, "density_g_per_cm3": 3.42, "volume_Å3_per_atom": 29.13, "magnetic_order": "none", "formation_energy_with_spin_orbit_eV_per_atom": -1.786, "band_gap_with_spin_orbit_eV": 3.35, "least_direct_gap_with_spin_orbit_eV": 3.39, "dimensions_of_bonding": 3, "is_polar": true, "nearest_neighbours_Å": {"Bi–Cl": 2.69, "Na–Cl": 2.73, "Cs–Cl": 3.34}, "neighbours": {"Cs": "9 Cl (3 at 3.34, 3 at 3.67 and 3 at 3.97 Å) [3 more Cl at 4.37 Å]", "Na1": "6 Cl (3 at 2.75 and 3 at 2.79 Å) [NaCl₆ octahedron, angles 77 to 101°]", "Na2": "6 Cl (3 at 2.73 and 3 at 2.85 Å) [NaCl₆ octahedron, angles 75 to 104°]", "Bi": "6 Cl (3 at 2.69 and 3 at 2.79 Å) [BiCl₆ octahedron, angles 78 to 102°]", "Cl1": "2 Na at 2.73 and 2.79 Å, 1 Bi at 2.79 Å and 1 Cs at 3.67 Å", "Cl2": "1 Bi at 2.69 Å, 2 Na at 2.75 and 2.85 Å and 2 Cs at 3.34 and 3.97 Å"}, "shortest_distances_of_other_pairs_Å": {"Na–Bi": 3.8}, "lowest_mixture_of_other_formulas": [{"formula": "NaCl", "space_group": "Fm-3m", "share_of_atoms": 0.4, "formation_energy_eV_per_atom": -2.147, "structure_is_from": "the Materials Project"}, {"formula": "Cs3Bi2Cl9", "space_group": "Pnma", "share_of_atoms": 0.35, "formation_energy_eV_per_atom": -1.798, "structure_is_from": "the Materials Project"}, {"formula": "CsBi2Cl7", "space_group": "Pnma", "share_of_atoms": 0.25, "formation_energy_eV_per_atom": -1.507, "structure_is_by_analogy": true}], "energy_above_that_mixture_meV_per_atom": 35}, "notes_on_the_results": {"notes": ["Through its 6 Cl, Na1 shares edges with 3 Bi, and corners with 6 Na (Na–Cl–Na 131 to 165°). Through its 6 Cl, Na2 shares a face with 1 Bi, and corners with 6 Na (Na–Cl–Na 131 to 165°) and 3 Bi. Through its 6 Cl, Bi shares a face with 1 Na, edges with 3 Na, and corners with 3 Na. That count leaves out Cs.", "No moments survive from a start with parallel spins.", "The band gap is indirect, from a point near k = (0.33, −0.22, 0.06) to the zone-boundary point k = (0, 0, 1.5). The least direct gap lies at the zone-boundary point k = (0, 0, 1.5). Here k is in the reciprocal axes of the conventional cell."], "on_the_method": {"known_error": "On compounds with a large volume per atom in our tests, it missed measured formation enthalpies by 0.06 eV per atom and volumes by 1.7% on average. Its competing phases and elements may have used any of our builds. Put on one zero, their energies agreed within 0.13 meV per atom in nine of ten, but about one magnetic run in fifty ended in another state."}}, "run_times": {"relaxation_and_ground_state": ["The learned potential PET-MAD, first guess at the structure, which DFT may not use (10 atoms): 10 s on 4 vCPUs (AMD EPYC).", "r²SCAN+rVV10 single point, 3 runs (10 atoms): from 8 s (5×5×5 k-mesh) to 14 s (50 k-points, spin-polarised) on 4 vCPUs, summing to 31 s.", "r²SCAN+rVV10 relaxation (10 atoms, 50 k-points, 6 steps): 9 s on 16 vCPUs (Intel Xeon).", "r²SCAN+rVV10 single point with band energies (10 atoms, 50 k-points, bands at 42 k-points): 7 s on 16 vCPUs (Intel Xeon).", "r²SCAN+rVV10 single point with band energies, 2 runs (10 atoms, 50 k-points): 7 s (bands at 15 k-points) and 18 s (bands at 33 k-points) on 4 vCPUs.", "r²SCAN+rVV10+SOC single point with band energies, 2 runs (10 atoms, 25 k-points): 8 s (with a search for the band edges over many further k-points) and 10 s (bands at 10 k-points) on 16 vCPUs (Intel Xeon).", "Together these used 13 vCPU-minutes."]}}